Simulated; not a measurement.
{"formula": "ZnAu2I4", "space_group": "I-42m", "property": "electric field gradients and quadrupole couplings", "method": {"name": "r²SCAN+rVV10", "program": "dft", "known_error": "These runs use's own PAW data, which differ from the ground state's."}, "notes": ["The gradients are for atoms at rest. Vzz is the tensor's principal value of largest size. A coupling is the size of eQVzz/h, for the isotope's tabulated quadrupole moment Q (Stone, IAEA, INDC(NDS)-0833, 2021).", "Spin–orbit coupling is left out, which can move the gradients at and beside Au and I. In our tests it moved some heavy elements' by next to nothing, and Bi's in Bi₂Se₃ by over half.", "The remaining notes are on the crystal's structure and ground state.", "In our tests on compounds of Rh, Ir, Pd, Pt or Au with oxygen or a halogen, the gap in r²SCAN+rVV10 was typically 30 to 50% narrower than HSE06's, which may itself be too wide.", "With spin–orbit coupling a gap in r²SCAN+rVV10 is usually too narrow, so it needn't be nearer the real one than the gap without."], "structure": {"cell": {"a": 6.321, "c": 11.873}, "sites": [["Au", "4d", 0, 0.5, 0.25], ["Zn", "2a", 0, 0, 0], ["I", "8i", 0.2467, 0.2467, 0.3883]], "relaxed_in": "r²SCAN+rVV10", "starting_structure": "a guess, made by putting other elements into a structure that a learned potential had relaxed, and scaling its cell"}, "values": {"sites": {"Au": {"Vzz_1e21_V_per_m2": -1.23, "asymmetry": 0.0, "Vzz_axis": "along c", "isotope": "197Au", "quadrupole_coupling_size_MHz": 16.2, "highest_NQR_line_MHz": 8.11}, "Zn": {"Vzz_1e21_V_per_m2": 1.59, "asymmetry": 0.0, "isotope": "67Zn", "quadrupole_coupling_size_MHz": 4.68, "highest_NQR_line_MHz": 1.4}, "I": {"Vzz_1e21_V_per_m2": -27.5, "asymmetry": 0.28, "isotope": "127I", "quadrupole_coupling_size_MHz": 458, "highest_NQR_line_MHz": 135}}}, "ground_state": {"method": "r²SCAN+rVV10", "program": "dft", "energy_above_hull_meV_per_atom": 111, "magnetic_order": "none"}, "notes_on_the_results": {"notes": ["By Löwdin's projections in the DFT code, Au's d orbitals hold 9.90 electrons, and dxy + dx²−y² − (dxz + dyz)/2 − dz² is 0.00, with z along the axis of Vzz. These counts move charge from anions to cations, so they compare only between sites with like neighbours, and to about 0.03 electron. A positive imbalance makes Vzz more positive, but uneven p orbitals, which aren't counted, often outweigh it.", "The gradient at Au is less sure than the known error says. Those of linear gold(I) were 11 to 38% too small, and those of square-planar gold(III) up to 1.9 mm/s off, most of all where the measured one is near zero.", "The remaining notes are on the crystal's structure and ground state.", "Another structure of this formula, one built by analogy with a form of Ag₂ZnI₄, in space group Pmn2_1, lies 22 meV per atom below the crystal."]}, "run_times": {"this_property": ["r²SCAN+rVV10 single point with electric field gradients (7 atoms, 200 k-points): 41 s on 4 vCPUs (Intel Xeon).", "r²SCAN+rVV10 single point (7 atoms, 200 k-points): 52 s on 4 vCPUs (Intel Xeon).", "Together these used 6.2 vCPU-minutes."]}}